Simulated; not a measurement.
{"formula": "KGeH2F8", "space_group": "P-1", "property": "relaxed structure and formation energy", "method": {"name": "r²SCAN", "program": "dft", "known_error": "On oxides and halides in our tests, it missed measured formation enthalpies by 0.07 eV per atom and volumes by 1% on average. Its competing phases and elements may have used any of our builds. Put on one zero, their energies agreed within 0.13 meV per atom in nine of ten, but about one magnetic run in fifty ended in another state."}, "notes": ["The hull is built from a list of measured and predicted phases of these elements, in the same method. Most of those were relaxed by a learned potential and then loosely by DFT, which in a few left the potential's cell as it was.", "A label such as F1 counts that element's sites, in the structure's order.", "The formation energy is relative to bcc K, diamond Ge, H₂ molecules and F₂ molecules.", "Our list of phases has no other structure of this formula, so none was compared.", "Where the moments lie on non-metals, the gap in r²SCAN can be far narrower than a hybrid functional's.", "r²SCAN can choose the wrong magnetic order, or give one to a crystal that really has none."], "caution": "Some of these results are doubtful; see the notes after them.", "values": {"formation_energy_eV_per_atom": -2.16, "energy_above_hull_meV_per_atom": 64, "cohesive_energy_eV_per_atom": 3.53, "band_gap_eV": 1.0, "gap_is_direct": true, "least_direct_gap_eV": 1.0, "density_g_per_cm3": 2.76, "volume_Å3_per_atom": 13.33, "magnetic_order": "ferromagnetic", "kind_of_order_is_decided_in_this_method": false, "net_moment_μB_per_formula_unit": 1.0, "dimensions_of_bonding": 3, "is_polar": false, "nearest_neighbours_Å": {"H–F": 0.95, "Ge–F": 1.76, "K–F": 2.75}, "neighbours": {"K": "10 F at 2.75 to 3.00 Å", "Ge": "6 F (2 at 1.76, 2 at 1.77 and 2 at 1.90 Å) [GeF₆ octahedron]", "H": "1 F at 0.95 Å, facing 1 F at 1.57 Å (F–H···F 174°)", "F1": "1 Ge at 1.76 Å and 2 K at 2.90 and 2.94 Å", "F2": "1 Ge at 1.90 Å and 1 K at 2.94 Å", "F3": "1 H at 1.57 Å (bonded to another atom) and 1 Ge at 1.77 Å", "F4": "1 H at 0.95 Å and 2 K at 2.75 and 3.00 Å (K–F–K 125°)"}, "shortest_distances_of_other_pairs_Å": {"K–Ge": 3.94}, "lowest_mixture_of_other_formulas": [{"formula": "KGeF5", "space_group": "P2_12_12_1", "share_of_atoms": 0.583, "formation_energy_eV_per_atom": -2.865, "structure_is_by_analogy": true}, {"formula": "HF", "space_group": "Cmc2_1", "share_of_atoms": 0.333, "formation_energy_eV_per_atom": -1.647, "structure_is_from": "our own calculations"}, {"formula": "F2", "space_group": "C2/c", "share_of_atoms": 0.083, "formation_energy_eV_per_atom": -0.048, "structure_is_from": "the Materials Project"}], "energy_above_that_mixture_meV_per_atom": 64}, "structure": {"cell": {"a": 5.101, "b": 4.752, "c": 6.83, "alpha": 83.76, "beta": 90.35, "gamma": 76.43}, "sites": [["K", "1a", 0, 0, 0], ["Ge", "1g", 0, 0.5, 0.5], ["H", "2i", 0.4518, 0.1931, 0.2887], ["F", "2i", 0.048, 0.5217, 0.7535], ["F", "2i", 0.1091, 0.8523, 0.4264], ["F", "2i", 0.3402, 0.3081, 0.4866], ["F", "2i", 0.5009, 0.1304, 0.1638]], "relaxed_in": "r²SCAN", "before_relaxation": {"source": "a calculated one from the Alexandria database", "space_group": "P-1", "cell": {"a": 4.87, "b": 5.021, "c": 7.225, "alpha": 77.3, "beta": 84.51, "gamma": 79.95}, "sites": [["K", "1a", 0, 0, 0], ["Ge", "1g", 0, 0.5, 0.5], ["H", "2i", 0.4242, 0.2333, 0.2504], ["F", "2i", 0.1186, 0.5293, 0.7254], ["F", "2i", 0.1234, 0.8152, 0.3736], ["F", "2i", 0.3392, 0.2971, 0.4457], ["F", "2i", 0.4674, 0.1945, 0.1234]]}}, "notes_on_the_results": {"notes": ["DFT reaches this structure both by itself and after a learned potential has taken the relaxation's first steps. No distortion of lower symmetry was looked for, except any that an order of spins or orbitals brings, so the crystal may be unstable against one.", "The lowest orders that were compared lie within 1 meV per magnetic atom of each other, so in this method the crystal would order only below about 10 K, if at all, unless other pairs of spins couple more strongly.", "The crystal's relaxation moved far from the starting structure.", "The magnetic order is undecided, since the lowest states are too close to rank with confidence.", "The band gap is direct, at a point near k = (−0.31, 0.08, 0.34). Both edges of the gap belong to the minority spin. The valence bands are as high at a point near k = (−0.23, 0.15, 0.3), to within 0.01 eV. The conduction bands are as low at the zone-boundary point k = (0.5, 0, −0.5), to within 0.01 eV. Here k is in the reciprocal axes of the conventional cell."]}, "run_times": {"relaxation_and_ground_state": ["The learned potential PET-MAD, first guess at the structure, which DFT may not use (12 atoms): 15 s on 4 vCPUs (Intel Xeon).", "r²SCAN single point, 7 runs (12 atoms): from 10 s (40 k-points, light settings) to 21 s (64 k-points, spin-polarised) on 4 vCPUs (Intel Xeon), summing to 1.7 min.", "r²SCAN single point, 23 runs (spin-polarised): from 6 s (24 atoms, 20 k-points, light settings) to 23 s (12 atoms, 120 k-points, light settings) on 16 vCPUs, summing to 3.9 min.", "r²SCAN relaxation, 4 runs (12 atoms, spin-polarised): from 5 s (40 k-points, 2 steps) to 86 s (280 k-points, 18 steps) on 16 vCPUs (Intel Xeon), summing to 2.4 min.", "r²SCAN single point (12 atoms, 40 k-points, spin-polarised, light settings): 77 s on 4 vCPUs (Intel Xeon).", "r²SCAN single point with band energies, 2 runs (12 atoms, 240 k-points, spin-polarised): 20 s (bands at 62 k-points) and 27 s (bands at 213 k-points) on 16 vCPUs (Intel Xeon).", "Together these used 2.1 vCPU-hours."]}}